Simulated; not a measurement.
{"formula": "ScHfFeIr", "space_group": "F-43m", "property": "Mössbauer parameters", "of": {"nucleus": "193Ir"}, "method": {"name": "r²SCAN", "program": "dft", "known_error": "These runs use the DFT code's usual PAW data, as the ground state did."}, "notes": ["The hyperfine field rests on the calculated magnetic order, leaves out its orbital and dipolar parts, which can be as large, and isn't given as a value. It has hardly been tested at this nucleus, and may be several times off.", "Spin–orbit coupling is left out, which can move the gradients at and beside Hf and Ir. In our tests it moved some heavy elements' by next to nothing, and Bi's in Bi₂Se₃ by over half.", "The gradients are those of the magnetic state, whose order, uneven filling of the orbitals or slight distortion can give a site a gradient or an asymmetry that the structure's symmetry forbids.", "The remaining notes are on the crystal's structure and ground state.", "r²SCAN puts the magnetic metals Cr, Fe and Co too low in energy beside many of their compounds, so one that has been made can seem unstable, most of all where that element is among its competing phases.", "r²SCAN can give a metal moments that are too large, or that the real one lacks, and can choose the wrong order."], "caution": "The crystal's structure or ground state is in some doubt; see the notes after the results.", "structure": {"cell": {"a": 6.383}, "sites": [["Sc", "4a", 0, 0, 0], ["Hf", "4b", 0.5, 0.5, 0.5], ["Fe", "4c", 0.25, 0.25, 0.25], ["Ir", "4d", 0.75, 0.75, 0.75]], "relaxed_in": "r²SCAN", "starting_structure": "a calculated one from the Alexandria database"}, "values": {"sites": {"Ir": {"isomer_shift_mm_per_s": 2.03, "quadrupole_splitting_mm_per_s": -0.42, "Vzz_1e21_V_per_m2": -2.74, "asymmetry": 0, "Vzz_axis": "along ⟨100⟩", "contact_hyperfine_field_T": null}}}, "ground_state": {"method": "r²SCAN", "program": "dft", "energy_above_hull_meV_per_atom": 86, "magnetic_order": "antiferromagnetic"}, "notes_on_the_results": {"notes": ["The parameters are for atoms at rest. Velocities are for the γ ray of 73 keV. The splitting has the sign of eQVzz, for the ground level's tabulated quadrupole moment Q of +751 mb (Stone, IAEA, INDC(NDS)-0833, 2021).", "At Ir the calculation gives a contact hyperfine field of size 20.6 T.", "By Löwdin's projections in the DFT code, Ir's d orbitals hold 8.02 electrons, and dxy + dx²−y² − (dxz + dyz)/2 − dz² is 0.00, with z along the axis of Vzz. These counts move charge from anions to cations, so they compare only between sites with like neighbours, and to about 0.03 electron. A positive imbalance makes Vzz more positive, but uneven p orbitals, which aren't counted, often outweigh it.", "The isomer shift is against Ir metal, from the density at the nucleus by a straight line that is fitted to the measured shifts of 7 sites. So few sites make the known error itself unsure, and five of them are complex ions, which we calculated in salts of our own choice.", "The structure's symmetry would allow no gradient at Ir, but the magnetic order, or a distortion too slight to be shown, breaks that symmetry.", "The remaining notes are on the crystal's structure and ground state.", "In its magnetic order, a distortion strains the crystal by up to 0.5%, which is averaged out in the structure that is given."]}, "run_times": {"this_property": ["r²SCAN single point with electric field gradients (8 atoms, 2,916 k-points, spin-polarised): 3.2 min on 16 vCPUs (Intel Xeon).", "r²SCAN single point with electric field gradients on a coarser k-mesh as a check (8 atoms, 1,372 k-points, spin-polarised): 5.2 min on 4 vCPUs (Intel Xeon).", "r²SCAN single point (8 atoms, 640 k-points, spin-polarised): 2.0 min on 4 vCPUs (AMD EPYC).", "Together these used 80 vCPU-minutes."]}}